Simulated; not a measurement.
{"formula": "HfZr2Sb3", "space_group": "Cmcm", "property": "plasma frequency and Fermi velocity", "method": {"name": "r²SCAN", "program": "The DFT code and BoltzTraP2 26.3.1", "known_error": "In our tests on 28 metals, its plasma frequencies missed the measured ones by 13% in the median and were mostly too high, most of all in the magnets Fe and FeSn, at 1.7 and 2.6 times the measured."}, "notes": ["BoltzTraP2 interpolated the bands from 159 irreducible k-points. The sums over the Fermi surface are at 300 K, without spin–orbit coupling. The plasma frequency is Drude's, unscreened. All electrons are taken to have one mean free path λ, which isn't calculated. Correlations that make electrons heavier are left out.", "These are the figures of the magnetic order that is given, and can change much with that order."], "caution": "The crystal's structure or ground state is in some doubt; see the notes after the results.", "values": {"plasma_frequency_eV": 2.06, "rms_fermi_velocity_1e5_m_per_s": 2.44, "resistivity_times_mean_free_path_1e-16_ohm_m2": 30.3, "lowest_plasma_frequency_eV": 1.92, "highest_plasma_frequency_eV": 2.13, "resistivity_times_mean_free_path_along_best_axis_1e-16_ohm_m2": 27.6, "resistivity_times_mean_free_path_along_worst_axis_1e-16_ohm_m2": 34.7, "spin_polarisation_of_current_percent": -1}, "structure": {"cell": {"a": 3.832, "b": 10.459, "c": 14.059}, "sites": [["Hf", "4c", 0, 0.1197, 0.25], ["Zr", "8f", 0, 0.4282, 0.1079], ["Sb", "4c", 0, 0.83, 0.25], ["Sb", "8f", 0, 0.1415, 0.0497]], "relaxed_in": "r²SCAN", "starting_structure": "a calculated one, made by putting other elements into a structure from the Materials Project or the Crystallography Open Database and relaxing it with the learned potential PET-OMat"}, "ground_state": {"method": "r²SCAN", "program": "dft", "energy_above_hull_meV_per_atom": 0, "magnetic_order": "ferromagnetic", "kind_of_order_is_decided_in_this_method": false}, "notes_on_the_results": {"notes": ["The plasma frequency is 2.13 eV along c, 2.12 along b and 1.92 along a, with a root mean square of 2.06.", "The resistivity times λ is 27.6 × 10⁻¹⁶ Ω m² along b, 29.3 along c and 34.7 along a, with a harmonic mean of 30.3.", "The mean plasma frequency is 1.45 eV for the majority spin and 1.46 eV for the minority spin, which add in squares. In these sums the two spins have 0.27 and 0.37 states per eV and atom, with root-mean-square velocities of 2.66 and 2.27 × 10⁵ m/s. With one relaxation time, the current's spin polarisation is 1%, in favour of the minority spin.", "The remaining notes are on the crystal's structure and ground state.", "The magnetic order is undecided, since the lowest states are too close to rank with confidence. DFT often gives a metal weak moments that the real one lacks, so this one's may not be real."]}, "run_times": {"this_property": ["r²SCAN single point with band energies, 3 runs (12 atoms, 450 k-points, spin-polarised): from 45 s (bands at 60 k-points) to 99 s (bands at 320 k-points) on 16 vCPUs (AMD EPYC), summing to 3.3 min.", "BoltzTraP2, band interpolation and Boltzmann transport, 2 runs (12 atoms): 4 s (14 bands, 60 irreducible k-points) and 5 s (15 bands, 159 irreducible k-points) on 4 vCPUs (AMD EPYC).", "Together these used 54 vCPU-minutes."]}}